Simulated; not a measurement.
{"formula": "Ba5Re3O15F", "space_group": "P6_3cm", "property": "spin–orbit splittings at the band edges", "method": {"name": "r²SCAN with spin–orbit coupling", "program": "dft", "known_error": "In our tests on 11 semiconductors with no atom heavier than tellurium, r²SCAN's split-off energies were typically 5% under the measured ones (in Carrier and Wei, arXiv:cond-mat/0403409), while its gaps are usually too narrow, and its spin splittings have had only one test against measurement (Sakano et al., arXiv:1205.3005)."}, "notes": ["The bands, and so the gap, were made self-consistent with spin–orbit coupling, with no atom moved.", "The remaining notes are on the crystal's structure and ground state.", "The gap in r²SCAN is typically 20 to 30% too narrow, by our tests."], "values": {"r²SCAN_gap_without_the_coupling_eV": 3.01, "r²SCAN_gap_with_the_coupling_eV": 2.98, "valence_top_at": "K", "conduction_bottom_at": "Γ", "valence_spin_splitting_meV": 0, "conduction_spin_splitting_meV": 0, "conduction_spin_splitting_coefficient_α_eV_Å": "under 0.05"}, "structure": {"cell": {"a": 10.823, "c": 7.925}, "sites": [["Ba", "4b", "1/3", "2/3", 0], ["Ba", "6c", 0.255, 0, 0.2382], ["Re", "6c", 0.389, 0, 0.7946], ["O", "6c", 0.2899, 0, 0.6212], ["O", "12d", 0.132, 0.5558, 0.2544], ["O", "12d", 0.1324, 0.3867, 0.9355], ["F", "2a", 0, 0, 0.261]], "relaxed_in": "r²SCAN", "starting_structure": "a calculated one from the Open Quantum Materials Database"}, "ground_state": {"method": "r²SCAN", "program": "dft", "energy_above_hull_meV_per_atom": 0, "magnetic_order": "none"}, "notes_on_the_results": {"notes": ["Without the coupling, neither edge is a threefold level that lies clear of the other bands, so no split-off energy is given.", "Spins at the valence edge: the band's two branches lie within 1 meV of each other. The edge is a valley away from the k-points at which time reversal makes them meet, so it has no linear coefficient.", "Spins at the conduction edge: the band's two branches lie within 1 meV of each other. Near Γ they have no splitting that is linear in k, or one with a coefficient under 0.05 eV Å. The fit gives about 0.007, which is too small to be resolved here."]}, "run_times": {"this_property": ["r²SCAN+SOC single point with band energies (48 atoms, 3×3×3 k-mesh, with a search for the band edges over many further k-points): 4.2 min on 16 vCPUs (AMD EPYC)."]}}